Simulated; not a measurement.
{"property": "formation energy and charge levels of a defect in a 2D semiconductor or insulator", "host": "monolayer MoTe₂ (2H)", "formula": "MoTe2", "defect": "Re on a site of Mo beside N on a site of Te", "symbol": "Re_Mo–N_Te", "series": ["Atoms on a site of Mo, beside N on a site of Te, in monolayer MoTe₂, with what is put in changing", "Monolayers with Re on the site of a cation beside N on the site of an anion, with the host changing"], "method": "Plane-wave PAW DFT in our DFT code, on a free-standing monolayer that repeats only in its plane, with no symmetry and no vibrations. r²SCAN+rVV10 made 71 rough relaxations in a cell of 36 sites at one k-point, from different sites, remade bonds, random moves and net spins, and from the lowest neutral shapes among 120 relaxations in a learned potential. The search had no starts from the learned potential PET-MAD. In 3,051 other cases its starts gave a neutral form over 0.1 eV (4% of a typical gap) below the other first starts' in 1.0%, and such a form of another defect in 2.4%. That test covered only neutral states. r²SCAN+rVV10 relaxed the lowest few at each charge in the main cell of 108 sites at Γ, and HSE06, which has no dispersion here, relaxed the lowest few of those, and each charge's shape at the next. r²SCAN+rVV10 also tried HSE06's lowest. rev-vdW-DF2 relaxed only r²SCAN+rVV10's lowest, or failing that HSE06's. Each of these three functionals has its own lattice, which is held. Forces were brought under 0.025 eV/Å. The charges from −2 to +2 were tried. The screened hybrid is a single point on HSE06's structure. It is r²SCAN with a share of exact exchange that follows the sheet's calculated screening, from 5% at short range to 100% at long range. Spin–orbit coupling is only in the values that name it, which are single points with any moment along the normal. Each listed charge's lowest state in the main cell was tested by our DFT code's search for lower electronic states. A charged cell is corrected to a lone defect by our own form of the dielectric-slab correction (after Komsa and others, Phys. Rev. X 4, 031044), with r²SCAN+rVV10's static polarisabilities and the far atoms' potentials.", "lab_check_and_known_error": "This kind missed its lab check for levels, sites and ionisation energies, and passed it for the type of doping. The levels were measured by tunnelling in Mo and W dichalcogenides on substrates, while these sheets are free, and are themselves uncertain by 0.1 to 0.35 eV. With spin–orbit shifts added, HSE06's one-electron levels missed 21 measured depths by 0.30 eV on average (14% of the gap, against a mark of 10%), mostly by being shallower, and ordered 87% of clearly different pairs rightly. Its charge transition levels missed 12 by 0.29 eV (15%), the screened hybrid's by 0.27 (14%), and both ordered only 55% rightly. HSE06 had the measured type of doping in 24 of 26 cases, and the site, shape or spin in 10 of 14, some of them measured on thicker crystals, and two hosts' ionisation energies missed by 3% on average. Before doubtful measurements were set aside those were 25 of 29, 10 of 15 and, for three hosts, 6%. No formation energy was checked against a measurement. In r²SCAN+rVV10, and mostly in Mo and W dichalcogenides, a cell about twice as large moved formation energies and levels by 0.02 eV on average (under 1% of the mean energy or gap), though a shallow carrier's can move by 0.2. In that functional VASP repeated 49 formation energies to 0.02 eV on average (0.7% of their mean size), and 99 levels to under 0.01 eV (0.3% of the gap). In 59 cases from across this kind, a search with three times the starts found an HSE06 state that was over 0.1 eV lower (4% of a typical gap) at 10 of 195 charges, by up to 0.85 eV, though at none in a Mo or W dichalcogenide.", "definitions": "A defect counts as named while its guests stay near their sites and no other atom leaves its own by most of a bond. Other defects of the same atoms, such as swaps, weren't searched in full. Charge transition levels are thermodynamic, between the lowest shapes and spins found at each charge, and include the weakly screened energy of charging a sheet in vacuum. Of the band gaps, only the screened hybrid's and G₀W₀'s have that energy too, so a level just beyond another method's edge (a negative depth) can be inside a free sheet's gap. The screened hybrid's depths can be a few tenths of an eV too large, as its gap is mostly wider than G₀W₀'s and lacks spin–orbit coupling. A substrate or a dielectric would narrow the gap, and make donors and acceptors shallower. A carrier spreads over the cell if its mean weight on the outer half of the atoms is over 60% of that on all. A charge that is only such a carrier isn't counted, and a method that doesn't hold a charge has no value for its levels. A defect that is positive at mid-gap acts as a donor, and one that is negative as an acceptor, while a neutral one may still be a deep trap. There two charges are given where a level lies within 0.1 eV, and a neutral defect's spread carrier counts as given up. The screening length is 2π times the in-plane polarisability. One-electron levels are Kohn–Sham eigenvalues above that method's valence band, aligned by the far atoms with no charge correction. They're among the ten bands on either side of the last filled one, less those that spread over the cell. Without spin or spin–orbit coupling each holds two electrons. HSE06's solid reservoirs have r²SCAN+rVV10's cells, which are scaled to its own minimum unless they hold layers, chains or molecules. In a limit that is rich in one of the host's elements, the monolayer sets the other's, and no further compound is considered. A method in which the monolayer is unstable against its elements has no such limits. Heights count from the bent sheet, and nearest atoms are in Å from the defect's middle, with z along the normal. Moments are Hirshfeld's. A small v is a vacancy.", "notes": ["HSE06 suits metals poorly, so its formation energies that rest on metallic Re are less sure, though the levels don't rest on that. In HSE06, r²SCAN+rVV10 and rev-vdW-DF2 that metal has a cohesion of about 6.8, 8.0 and 8.1 eV an atom.", "Re_Mo–N_Te(-1) has opposed moments in HSE06, which favours them, so it may be a broken-symmetry stand-in for the true spin state. Its largest moment is 0.7 μB there, and 0.5 in r²SCAN+rVV10.", "In HSE06 the level to the charge +2 lies well inside the valence band, and isn't listed.", "In HSE06 the level to the charge -2 lies well inside the conduction band, and isn't listed.", "In HSE06 the charge +1 is stable over less than 0.15 eV, which is within the method's error."], "host_values": {"lattice_constants_Å": {"HSE06": [3.512], "r²SCAN+rVV10": [3.54], "rev-vdW-DF2": [3.538]}, "bonds_in_HSE06_Å": {"Mo–Te": [2.7]}, "band_gap_eV": {"HSE06": 1.57, "screened hybrid": 1.9, "r²SCAN+rVV10": 1.17, "rev-vdW-DF2": 1.11, "r²SCAN+rVV10 with spin–orbit coupling": 1.04, "G₀W₀ from r²SCAN, on HSE06's structure": 1.67}, "valence_band_from_the_vacuum_eV": {"HSE06": -5.22, "screened hybrid": -5.4, "r²SCAN+rVV10": -5.08, "rev-vdW-DF2": -5.08, "r²SCAN+rVV10 with spin–orbit coupling": -4.95}, "static_screening_length_in_r²SCAN+rVV10_Å": 67.6, "carriers_trapped_by_the_perfect_sheet": {"about": "In the same cells and methods, the sheet with no defect was searched for a pair of holes or of electrons that traps itself, from joined atoms and broken bonds, and in HSE06 for a single carrier, from a few distortions. A positive depth means that they are lower trapped than in the band, and a negative one that the state is metastable. No barrier to trapping was calculated, and none of this was checked against a measurement.", "states": [{"carriers": "an electron", "structure_in_HSE06": "No bond is made or broken. The largest moment is 0.78 μB, on Mo.", "transition": "(0/-1)", "below_the_conduction_band_eV": {"HSE06": -0.06, "screened hybrid": 0.02}}, {"carriers": "two electrons", "structure_in_HSE06": "No bond is made or broken. The largest moment is 0.80 μB, on Mo.", "transition": "(0/-2)", "below_the_conduction_band_eV": {"HSE06": -0.33, "screened hybrid": -0.24}}]}, "formation_energy_eV_per_formula_unit": {"HSE06": -1.0, "r²SCAN+rVV10": -0.66, "rev-vdW-DF2": -0.53}}, "formation_energy_when_neutral_eV": {"from hcp Re, N₂ gas, bcc Mo and solid Te (P3_121)": {"HSE06": 1.96, "r²SCAN+rVV10": 1.64, "rev-vdW-DF2": 1.43}, "on the two limits": "They are lower bounds, since a guest's own compounds with the host's elements may form first, which can raise them by several eV.", "Mo-rich, with Re from hcp Re and N from N₂ gas": {"HSE06": 1.46, "r²SCAN+rVV10": 1.31, "rev-vdW-DF2": 1.17}, "Te-rich, with Re from hcp Re and N from N₂ gas": {"HSE06": 0.96, "r²SCAN+rVV10": 0.97, "rev-vdW-DF2": 0.9}}, "energy_to_part_it_into_its_two_neutral_defects_eV": {"HSE06": 0.67, "r²SCAN+rVV10": 0.67, "rev-vdW-DF2": 0.76}, "charge_with_the_Fermi_level_at_mid_gap": {"HSE06": "0", "screened hybrid": "0", "r²SCAN+rVV10": "0", "rev-vdW-DF2": "0"}, "charges_stable_within_the_gap": {"HSE06": [1, 0, -1], "screened hybrid": [1, 0, -1]}, "charge_transition_levels": [{"transition": "(+1/0)", "from_the_vacuum_eV": {"HSE06": -5.1, "screened hybrid": -5.1, "r²SCAN+rVV10": -5.12, "rev-vdW-DF2": -5.18, "r²SCAN+rVV10 with spin–orbit coupling": -5.09}, "above_the_valence_band_eV": {"HSE06": 0.11, "screened hybrid": 0.3, "r²SCAN+rVV10": -0.04, "rev-vdW-DF2": -0.1, "r²SCAN+rVV10 with spin–orbit coupling": -0.15}, "below_the_conduction_band_eV": {"HSE06": 1.46, "screened hybrid": 1.6, "r²SCAN+rVV10": 1.22, "rev-vdW-DF2": 1.21, "r²SCAN+rVV10 with spin–orbit coupling": 1.19}}, {"transition": "(0/-1)", "from_the_vacuum_eV": {"HSE06": -3.91, "screened hybrid": -3.83, "r²SCAN+rVV10": -3.92, "rev-vdW-DF2": -3.9, "r²SCAN+rVV10 with spin–orbit coupling": -3.91}, "above_the_valence_band_eV": {"HSE06": 1.31, "screened hybrid": 1.57, "r²SCAN+rVV10": 1.16, "rev-vdW-DF2": 1.18, "r²SCAN+rVV10 with spin–orbit coupling": 1.04}, "below_the_conduction_band_eV": {"HSE06": 0.26, "screened hybrid": 0.34, "r²SCAN+rVV10": 0.02, "rev-vdW-DF2": -0.07, "r²SCAN+rVV10 with spin–orbit coupling": 0.0}}], "agreement_of_the_methods": "HSE06, r²SCAN+rVV10 and rev-vdW-DF2 agree on the sign of the formation energy from the elements, and span 0.53 eV, or 27% of the largest. HSE06, screened hybrid, r²SCAN+rVV10 and rev-vdW-DF2 agree on its charge at mid-gap. From the vacuum, the 4 functionals' (+1/0) levels span 0.08 eV, or 5% of HSE06's gap. From the vacuum, the 4 functionals' (0/-1) levels span 0.09 eV, or 6% of HSE06's gap.", "states": [{"charge": 1, "method": "HSE06", "net_spin_μB": 1, "structure": "One Re lies 0.08 Å along the normal and 0.21 Å sideways from a site of Mo, with 1 N at 1.98 Å, 5 Te at 2.70 (×3) and 2.72 (×2) Å and 4 Mo at 3.09 (×2) and 3.51 (×2) Å. One N lies 1.02 Å inwards from a site of Te, with 2 Mo at 1.96 Å and 1 Re at 1.98 Å. The two sites are 2.71 Å apart. Of the host's atoms, these have drawn together: Mo–Mo from 3.51 to 3.12 Å. The Re and the N are 1.99 Å apart.", "largest_moments_μB": ["Mo 0.27", "Mo 0.25", "Mo 0.22", "N 0.22", "Mo 0.20", "Mo 0.15", "Mo 0.15"], "Bader_charges_e": ["Re +0.49", "N -1.18"], "one_electron_levels_in_the_gap_eV": {"HSE06": ["1.35: up, empty, 67% on Mo, 17% on Te, 15% on Re", "0.58: down, empty, 52% on Mo, 33% on Te, 13% on N", "1.39: down, empty, 69% on Mo, 16% on Te, 14% on Re"], "r²SCAN+rVV10 with spin–orbit coupling": ["0.16: empty", "0.83: empty", "0.87: empty"]}, "charge_correction_eV": 0.63, "nearest_atoms": ["Re 0.00 -0.90 -0.17", "N 0.00 0.90 0.67", "Mo 1.55 1.78 -0.13", "Mo -1.56 1.78 -0.14", "Te 1.67 -2.00 1.67", "Te -1.67 -2.00 1.67", "Te 1.74 -2.11 -1.84", "Te -1.74 -2.11 -1.84", "Te 0.00 0.89 -2.21", "Te -1.71 3.83 1.70", "Te 1.71 3.84 1.69", "Te -3.42 0.93 1.70", "Te 3.42 0.93 1.70", "Mo 1.73 -4.13 -0.04", "Mo -1.72 -4.13 -0.04", "Mo 3.51 -1.10 -0.07", "Mo -3.51 -1.10 -0.07", "Mo 0.00 4.95 -0.06"]}, {"charge": 0, "method": "HSE06", "net_spin_μB": 0, "structure": "One Re lies 0.07 Å along the normal and 0.25 Å sideways from a site of Mo, with 1 N at 1.97 Å, 5 Te at 2.70 (×3) and 2.72 (×2) Å and 4 Mo at 3.06 (×2) and 3.51 (×2) Å. One N lies 0.96 Å inwards from a site of Te, with 1 Re at 1.97 Å and 2 Mo at 1.99 Å. The two sites are 2.71 Å apart. Of the host's atoms, these have drawn together: Mo–Mo from 3.51 to 3.09 Å. The Re and the N are 1.97 Å apart.", "Bader_charges_e": ["Re +0.53", "N -1.20"], "one_electron_levels_in_the_gap_eV": {"HSE06": ["0.15: filled, 53% on Mo, 32% on Te, 12% on N", "1.42: empty, 67% on Mo, 17% on Te, 15% on Re"], "r²SCAN+rVV10 with spin–orbit coupling": ["0.05 (×2): filled", "0.90 (×2): empty"]}, "nearest_atoms": ["Re 0.00 -0.88 -0.16", "N 0.00 0.88 0.73", "Mo -1.55 1.76 -0.15", "Mo 1.55 1.76 -0.15", "Te 1.66 -2.01 1.67", "Te -1.66 -2.01 1.67", "Te 1.72 -2.12 -1.83", "Te -1.72 -2.12 -1.83", "Te 0.00 0.88 -2.22", "Te -1.71 3.80 1.69", "Te 1.71 3.80 1.69", "Te 3.40 0.93 1.70", "Te -3.40 0.93 1.70", "Mo 1.72 -4.15 -0.04", "Mo -1.72 -4.15 -0.04", "Mo 3.51 -1.10 -0.07", "Mo -3.51 -1.10 -0.07", "Mo 0.00 4.93 -0.06"]}, {"charge": -1, "method": "HSE06", "net_spin_μB": 1, "structure": "One Re lies 0.09 Å along the normal and 0.37 Å sideways from a site of Mo, with 1 N at 1.97 Å, 5 Te at 2.67, 2.71 (×2) and 2.74 (×2) Å and 4 Mo at 3.01 (×2), 3.50 and 3.54 Å. One N lies 0.95 Å inwards and 0.08 Å sideways from a site of Te, with 1 Re at 1.97 Å and 2 Mo at 1.98 Å. The two sites are 2.71 Å apart. Of the host's atoms, these have drawn together: Mo–Mo from 3.51 to 3.08 Å. The Re and the N are 1.97 Å apart.", "largest_moments_μB": ["Mo 0.69", "Re 0.65", "Mo -0.43", "Mo 0.12", "Mo -0.12", "Mo 0.10", "Mo 0.10"], "Bader_charges_e": ["Re +0.55", "N -1.20"], "one_electron_levels_in_the_gap_eV": {"HSE06": ["0.12: up, filled, 59% on Mo, 31% on Te, 7% on N", "0.63: up, filled, 49% on Mo, 23% on Te, 21% on Re, 7% on N", "0.24: down, filled, 56% on Mo, 32% on Te, 8% on N"], "r²SCAN+rVV10 with spin–orbit coupling": ["0.07: filled", "0.16: filled", "0.64: filled"]}, "charge_correction_eV": 0.64, "nearest_atoms": ["Re -0.01 -0.87 -0.19", "N 0.01 0.87 0.73", "Mo 1.55 1.71 -0.16", "Mo -1.53 1.73 -0.16", "Te 1.63 -2.15 1.60", "Te -1.62 -2.14 1.61", "Te 1.70 -2.26 -1.79", "Te 0.01 0.84 -2.24", "Te -1.69 -2.26 -1.80", "Te 3.39 0.83 1.69", "Te -3.36 0.83 1.69", "Te 1.73 3.73 1.69", "Te -1.70 3.74 1.69", "Mo -3.49 -1.20 -0.08", "Mo 3.51 -1.20 -0.08", "Mo -1.76 -4.35 -0.03", "Mo 1.80 -4.37 -0.03", "Mo 0.01 4.85 -0.07"], "next_states_found": [{"higher_by_eV": {"HSE06": 0.14}, "net_spin_μB": 1, "structure": "One Re lies 0.07 Å along the normal and 0.32 Å sideways from a site of Mo, with 1 N at 1.96 Å, 5 Te at 2.69 (×3) and 2.74 (×2) Å and 3 Mo at 3.04 (×2) and 3.43 Å. One N lies 0.96 Å inwards and 0.10 Å sideways from a site of Te, with 1 Re at 1.96 Å and 2 Mo at 1.96 and 1.99 Å. The two sites are 2.71 Å apart. Of the host's atoms, these have drawn together: Mo–Mo from 3.51 to 3.07 Å. The Re and the N are 1.97 Å apart."}, {"higher_by_eV": {"HSE06": 0.25}, "net_spin_μB": 3, "structure": "One Re lies 0.08 Å along the normal and 0.39 Å sideways from a site of Mo, with 1 N at 1.94 Å, 5 Te at 2.66 and 2.74 (×4) Å and 4 Mo at 3.00 (×2) and 3.53 (×2) Å. One N lies 0.95 Å inwards and 0.08 Å sideways from a site of Te, with 1 Re at 1.94 Å and 2 Mo at 1.98 Å. The two sites are 2.71 Å apart. Of the host's atoms, these have drawn together: Mo–Mo from 3.51 to 3.11 Å. The Re and the N are 1.94 Å apart."}]}], "run_times": ["r²SCAN+rVV10 single point in our DFT code (36 atoms): 14 s on 4 vCPUs (AMD EPYC).", "r²SCAN+rVV10 rough relaxations of the search, up to eight in turn, in our DFT code, 16 runs (36 atoms): 105 to 2,573 s each on 4 vCPUs (AMD EPYC 9755).", "relaxations with a learned potential, and not DFT (36 atoms): 10 s on one shared H100.", "r²SCAN+rVV10 single point in our DFT code, 7 runs (108 atoms): 46 to 355 s each on 16 vCPUs (AMD EPYC, AMD EPYC 9755, Intel Xeon 6975P-C).", "r²SCAN+rVV10 relaxation in our DFT code, 9 runs (108 atoms): 200 to 857 s each on 16 vCPUs (AMD EPYC 9755, Intel Xeon 6975P-C).", "HSE06 single point in our DFT code (108 atoms): 408 s on 16 vCPUs (AMD EPYC).", "HSE06 relaxation in our DFT code, 11 runs (108 atoms): 18 to 88 s each on one H100.", "HSE06 search for a lower electronic state in our DFT code, 5 runs (108 atoms): 92 to 274 s each on one H100.", "r²SCAN+rVV10 search for a lower electronic state in our DFT code, in which at least one calculation stopped for want of memory, 2 runs (108 atoms): 488 to 527 s each on 16 vCPUs (AMD EPYC 9755).", "r²SCAN+rVV10 search for a lower electronic state in our DFT code, 2 runs (108 atoms): 30 to 83 s each on one H100.", "screened hybrid single point in our DFT code (108 atoms): 43 s on one H200.", "screened hybrid single point with a search for a lower electronic state in our DFT code, 5 runs (108 atoms): 77 to 234 s each on one H100.", "rev-vdW-DF2 single point in our DFT code (108 atoms): 52 s on 16 vCPUs (AMD EPYC).", "rev-vdW-DF2 relaxation with a search for a lower electronic state in our DFT code, 5 runs (108 atoms): 201 to 1,036 s each on 16 vCPUs (AMD EPYC 9755, Intel Xeon 6975P-C).", "r²SCAN+rVV10 spin–orbit single point in our DFT code (108 atoms): 17 s on one H100.", "r²SCAN+rVV10 spin–orbit single point with a search for a lower electronic state in our DFT code, 5 runs (108 atoms): 30 to 89 s each on one H100.", "r²SCAN+rVV10 search for a lower electronic state in our DFT code, 3 runs (108 atoms): 937 to 1,017 s each on 16 vCPUs (AMD EPYC 9755)."]}